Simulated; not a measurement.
{"formula": "ZrAs", "space_group": "P6_3/mmc", "property": "optical response and colour of a metal", "method": {"name": "r²SCAN", "program": "dft", "known_error": "In our tests on 21 metals, its reflectance near 633 nm missed the measured one by 4 percentage points in the median, but by 19 to 28 in copper, TiN and AuAl₂, and in an earlier test by 38 in VN."}, "notes": ["The spectrum is that of independent particles, without local fields or spin–orbit coupling. The free electrons' damping isn't calculated, but taken as 0.1 eV. The transitions between bands are smeared by 0.1 eV, and their lifetimes, which would smooth peaks and dips, are left out.", "A reflectance is a flat surface's at normal incidence, and the colour is that of its mirror reflection in daylight. They and ε are means over polarisations. The film is free-standing and has that mean ε, and the sunlight is AM1.5G. The sphere is far smaller than the wavelength, and a value for a range is a mean over photon energy. The dip is the lowest clear local minimum from 390 to 750 nm, and its place is only rough.", "The lowest plasmon is taken as the first energy at which ε₁ rises through zero with an ε₂ under 2, or under 5 if that zero is sharp. The strongest peak of energy loss can lie far higher. Over 8 eV ε₁ often grazes zero, so the plasmon can be many eV wide, and another zero could have counted. Its energy hasn't been tested against measurement."], "caution": "The crystal's structure or ground state is in some doubt; see the notes after the results.", "values": {"unscreened_plasma_energy_of_free_electrons_eV": 2.98, "least_unscreened_plasma_energy_over_polarisations_eV": 2.33, "polarisation_of_plasmon_and_onset": "across c", "lowest_plasmon_eV": 18.68, "interband_onset_eV": null, "reflectance_percent": {"450 nm": 38, "550 nm": 45, "633 nm": 53, "650 nm": 54}, "permittivity_at_633_nm": {"ε1": -2.9, "ε2": 16}, "dip_in_reflectance": {"wavelength_nm": 440, "reflectance_percent": 38}, "interband_ε2": {"0.5 eV": 49, "0.75 eV": 40, "1 eV": 34, "1.25 eV": 31, "1.5 eV": 27, "2 eV": 15, "3 eV": 12, "5 eV": 9.5}, "plasmonic_quality_−ε1/ε2_at_633_nm": 0.18, "colour_CIELAB": {"L*": 74, "a*": 4, "b*": 8, "C*": 9}, "sunlight_absorbed_by_an_opaque_piece_percent": 46, "daylight_through_a_10_nm_film_percent": 34, "width_of_hyperbolic_range_eV": 0.0, "absorption_of_a_small_sphere_in_water_um2_per_um3": {"400 to 700 nm": 17, "700 to 1350 nm": 5.6}, "mean_interband_ε2_from_800_to_2500_nm": 35}, "structure": {"cell": {"a": 3.832, "c": 12.89}, "sites": [["Zr", "4f", "1/3", "2/3", 0.6168], ["As", "2a", 0, 0, 0], ["As", "2c", "1/3", "2/3", 0.25]], "relaxed_in": "r²SCAN", "starting_structure": "a measured one from the Crystallography Open Database"}, "ground_state": {"method": "r²SCAN", "program": "dft", "energy_above_hull_meV_per_atom": 0, "magnetic_order": "none"}, "notes_on_the_results": {"notes": ["The free electrons' plasma energy is 2.98 eV (3.3 across c and 2.3 along c). The plasmon is given for light polarised across c, where the crystal conducts best. That polarisation's ε₁ first rises through zero at 1.70 eV, but with an ε₂ of 16 that is too damped to count as a plasmon. The lowest zero that is sharp, or has little loss, is the plasmon at 18.68 eV.", "For light polarised across c, the ε₂ of the transitions between bands is already over 1 at 0.3 eV, the lowest energy that is looked at, so no onset is given. A clear window, in which it stays under 1 just above the plasmon, is looked for only where the plasmon lies under 5 eV.", "At 633 nm, by axis, ε is −0.69 + 14i across c and −7.3 + 21i along c. Depending on the polarisation, it reflects 49% across c and 62% along c, a contrast of 13 points.", "The absorption of a small sphere of it in water has no strong, clear peak between 0.5 and 5 eV, but rises to 48 μm² per μm³ by 5 eV. The sphere's plasmon needs ε₁ near −3.5 and a small ε₂.", "From 0.3 eV, the lowest energy that is looked at, to 1.45 eV, ε₁ is negative for one polarisation and positive for another, and that is the widest of several such stretches. But to count as hyperbolic it has to be larger in size than ε₂ in both, and no such range is 0.05 eV wide. Within that stretch it comes nearest at 0.52 eV, where ε is −16 + 54i across c and 16 + 54i along c.", "The remaining notes are on the crystal's structure and ground state.", "Learned potentials relaxed some other structures of this formula and put them higher, and DFT didn't calculate them, so one may still be lower."]}, "run_times": {"this_property": ["r²SCAN single point with independent-particle optics (8 atoms, 484 k-points, 68 empty bands): 11 min on 4 vCPUs (AMD EPYC)."]}}